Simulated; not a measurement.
{"formula": "TiPt9Al2", "space_group": "P4/mmm", "property": "orbital make-up of the electronic states", "method": {"name": "r²SCAN, with Löwdin's projections of the states", "program": "our DFT code", "known_error": "In our tests on 61 crystals, our DFT code and VASP agreed within 0.05 eV on a centre and 1 point on a share nine times in ten, but another choice of orbitals often changes a share by 10 to 60% of itself, and typically moves a centre by 0.1 eV, or by 0.3 for an early metal's d and 0.7 for a metal's p."}, "notes": ["Our DFT code projects the states on free atoms' orbitals, made orthogonal by Löwdin's method, and our own script averages over energy, so counts and shares are approximate.", "A shell's centre is the mean energy of the middle 80% of its filled states, over all its element's atoms, and its marks are the means around their 10% and 90% points. Its count includes its share of the bonds, so a formally empty shell has one too.", "Energies are from the Fermi level, and states are counted down to −12 eV, or −17 for Ti 3d and Al 3p. A shell may have gaps between its marks, so its centre is a mean and needn't be a level. Weight in a distant band can pull a mark far out, and the centre too.", "Densities of states are of both spins, and are converged to about 5%, except beside narrow peaks and in dips. Those at the Fermi level are averaged over about 0.1 eV, so beside a steep edge they take in its tail.", "The rest of the states lies in shells that aren't named, such as most elements' outer s, or in no orbital, as between the atoms. Most metals' empty p shells aren't projected on, so their neighbours' counts and shares take in part of that weight.", "These states are calculated without spin–orbit coupling, which would split Pt 5d."], "values": {"filled_shells": {"Ti 3d": {"electrons_per_atom": 2.8, "centre_eV": -3.09, "lower_mark_eV": -6.2, "upper_mark_eV": -0.8}, "Pt 5d": {"electrons_per_atom": 8.9, "centre_eV": -3.73, "lower_mark_eV": -6.3, "upper_mark_eV": -1.2}, "Al 3p": {"electrons_per_atom": 2.1, "centre_eV": -5.08, "lower_mark_eV": -8.1, "upper_mark_eV": -1.7}}, "states_at_the_fermi_level_per_eV_per_atom": 0.54, "mean_states_per_eV_per_atom_in_ranges_from_the_fermi_level": {"−1.5 to 0 eV": 0.71, "−0.3 to 0 eV": 0.63, "0 to 0.3 eV": 0.41, "0 to 1.5 eV": 0.51}, "shares_at_the_fermi_level_percent": {"Pt 5d": 90, "Ti 3d": 2, "Al 3p": 2, "the rest": 5}, "states_at_the_fermi_level_per_eV_per_atom_of_its_element": {"Ti 3d": 0.16, "Pt 5d": 0.65, "Al 3p": 0.069}}, "structure": {"cell": {"a": 3.902, "c": 11.681}, "sites": [["Ti", "1a", 0, 0, 0], ["Pt", "1c", 0.5, 0.5, 0], ["Pt", "2e", 0, 0.5, 0.5], ["Pt", "2h", 0.5, 0.5, 0.3333], ["Pt", "4i", 0, 0.5, 0.1658], ["Al", "2g", 0, 0, 0.3374]], "relaxed_in": "r²SCAN", "starting_structure": "a calculated one from the Alexandria database"}, "ground_state": {"method": "r²SCAN", "program": "our DFT code", "energy_above_hull_meV_per_atom": 0, "magnetic_order": "none"}, "notes_on_the_results": {"notes": ["Within 1.5 eV of the Fermi level the density of states, per eV and atom and averaged over about 0.1 eV, is highest (1.33) at the upper end of that range. Within 1.5 eV of the Fermi level it is lowest (0.100) at +0.60 eV."]}, "run_times": {"this_property": ["Our DFT code, r²SCAN single point with density of states (12 atoms, 243 k-points, 1,734-point k-mesh for the density of states): 22 s on 16 vCPUs (AMD EPYC)."]}}